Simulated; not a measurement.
{"formula": "YbCrF5", "space_group": "C2/c", "property": "magnetic ground state among collinear orders", "method": {"name": "r²SCAN+U (U = 1 eV on Cr)", "program": "dft", "known_error": "On oxides and halides with a U in our tests, it told rightly whether a magnet has a net moment or is an antiferromagnet in 158 of 184, missed measured ordered moments by 0.3 μB on average, and gave an order to 10 of 11 that really have none."}, "notes": ["The moments are spins alone, and a site's is that within a sphere whose radius is about 0.4 of its atom's shortest bond.", "r²SCAN binds trivalent Yb too weakly, by about 0.6 eV for each Yb atom beyond its usual error, and divalent YbCl₂ by 0.4, in our tests against measurement. It also puts Yb's filled 4f levels too high, which narrows the gap of a compound of divalent Yb or closes it."], "caution": "Some of these results are doubtful; see the notes after them.", "values": {"magnetic_order": "antiferromagnetic", "kind_of_order_is_decided_in_this_method": true, "net_moment_μB_per_formula_unit": 0.0, "site_moments_μB": {"Yb": [0.44, -0.44], "Cr": [2.75, -2.75]}, "list_of_orders": [{"order": "the ground state's order (spins opposed in none of the Cr–Cr pairs at 3.88 Å, half at 5.56 Å, all at 6.46 Å and none of the Cr–Yb pairs at 3.50 Å)", "energy_meV_per_magnetic_atom": -12.1}, {"order": "parallel spins with the moments on Yb reversed", "energy_meV_per_magnetic_atom": -7.5}, {"order": "spins opposed in none of the Cr–Cr pairs at 3.88 Å, all at 5.56 Å, none at 6.46 Å and half of the Cr–Yb pairs at 3.50 Å", "energy_meV_per_magnetic_atom": -5.8}, {"order": "parallel spins", "energy_meV_per_magnetic_atom": 0}, {"order": "spins opposed in all of the Cr–Cr pairs at 3.88 Å, half at 5.56 Å, all at 6.46 Å and half of the Cr–Yb pairs at 3.50 Å", "energy_meV_per_magnetic_atom": 108}]}, "structure": {"cell": {"a": 9.045, "b": 6.463, "c": 7.75, "beta": 115.32}, "sites": [["Yb", "4e", 0, 0.4507, 0.25], ["Cr", "4a", 0, 0, 0], ["F", "4e", 0, 0.0913, 0.25], ["F", "8f", 0.0116, 0.3037, 0.969], ["F", "8f", 0.234, 0.0226, 0.6201]], "relaxed_in": "r²SCAN+U (U = 1 eV on Cr)", "starting_structure": "a guess, made by putting other elements into another crystal's structure, and relaxing or resizing it with learned potentials"}, "ground_state": {"method": "r²SCAN+U", "program": "dft", "energy_above_hull_meV_per_atom": 0}, "notes_on_the_results": {"notes": ["By their coarse meshes of k-points, the list's energies can be several meV off.", "The lowest calculated mixture of competing phases rests on the fitted energy of Cr, with which that metal's compounds are usually off by 0.1 eV for each of its atoms, and seldom by over 0.3. Alloys and other metal-rich compounds of Cr are left out in r²SCAN+U, and one of them might lower the mixture.", "Spins are parallel out to 3.88 Å, and opposed in half of the Cr–Cr pairs at 5.56 Å and in all at 6.46 Å. The spins form alternating (110) layers, 5.1 Å apart. The pairs of Cr spins that F bridges at over 140° are Cr–F–Cr at 3.88 Å (146°), all parallel.", "This is the lowest state found from 12 collinear starts. The list's distances and energies, per Cr, are from rougher runs with fewer k-points, on the structure relaxed from parallel spins. With the full k-points, and relaxed only where that promised a gain, this state lies 4.6 meV per Cr below parallel spins. Relaxing this order promised next to no gain, so its structure is the one to which the parallel start relaxed. The list leaves out further states, from +30 up.", "The electrons with a U may settle in several states, and this is the lowest that a search found in this cell.", "Its bands and formation energy have no values with spin–orbit coupling, since the further runs for that didn't find the crystal's magnetic state again.", "The sizes of their spin moments in μB with the coupling, and in brackets without it, are: Yb 0.34 (0.43), Cr 2.76 (2.74), net 0.00 (0.43) per formula unit.", "The crystal comes out as a metal with its U, which suits insulators: a U favours moments, and an order of charges or orbitals that would open a gap can be missed."]}}